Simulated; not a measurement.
{"formula": "Cs5AsP4S12", "space_group": "P4_2/m", "property": "band gap under pressure", "method": {"name": "r²SCAN+rVV10, from cells of slightly less and more volume with the shape and atoms relaxed, at 0 K", "program": "dft", "known_error": "In our tests of r²SCAN on nine mostly stiff crystals without moments, the gap's dE/d ln V was on average 1.0 eV from the measured one and its dE/dP 7 meV per GPa, though a soft crystal's error per GPa can be many times that."}, "notes": ["The remaining notes are on the crystal's structure and ground state.", "The gap in r²SCAN+rVV10 is typically 20 to 30% too narrow, by our tests."], "values": {"gap_slope_with_pressure_meV_per_GPa": -91.4, "gap_slope_with_log_volume_eV": 1.26, "least_direct_gap_slope_with_log_volume_eV": 1.46, "hydrostatic_bulk_modulus_GPa": 13.7}, "structure": {"cell": {"a": 13.376, "c": 7.29}, "sites": [["Cs", "2a", 0, 0, 0], ["Cs", "4j", 0.3188, 0.3344, 0], ["Cs", "4j", 0.3255, 0.9623, 0], ["As", "2c", 0, 0.5, 0], ["P", "4j", 0.1113, 0.7444, 0], ["P", "4j", 0.2032, 0.6033, 0], ["S", "4j", 0.0324, 0.3105, 0], ["S", "4j", 0.3483, 0.6279, 0], ["S", "8k", 0.1447, 0.8169, 0.233], ["S", "8k", 0.1488, 0.5273, 0.225]], "relaxed_in": "r²SCAN+rVV10", "starting_structure": "a measured one from the Crystallography Open Database"}, "ground_state": {"method": "r²SCAN+rVV10", "program": "dft", "energy_above_hull_meV_per_atom": 0, "band_gap_eV": 2.52, "magnetic_order": "none"}, "notes_on_the_results": {"notes": ["With 2% less and more volume (steps of 0.02 in ln V), and the shape and atoms relaxed, the pressure changes by +0.29 and −0.26 GPa, which is a bulk modulus of 13.7 GPa. Each 1% of volume changes a by 0.40% and c by 0.20%.", "The r²SCAN+rVV10 gap changes by −26 meV when squeezed and by +24 meV when stretched, so dE/d ln V is 1.26 eV and dE/dP is −91.4 meV per GPa.", "The least direct gap changes by −29 meV when squeezed and by +29 meV when stretched, so its dE/d ln V is 1.46 eV and its dE/dP is −106.3 meV per GPa."]}, "run_times": {"this_property": ["r²SCAN+rVV10 relaxation in a fixed cell, 7 runs (44 atoms, 45 k-points): from 20 s (1 step) to 56 s (6 steps) on 16 vCPUs (AMD EPYC), summing to 4.5 min.", "r²SCAN+rVV10 single point with band energies, 3 runs (44 atoms, 8 k-points, bands at 10 k-points): 14 to 18 s each on 16 vCPUs (AMD EPYC), summing to 49 s.", "Together these used 84 vCPU-minutes."]}}